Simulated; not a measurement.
{"formula": "IrVO5", "space_group": "C2/c", "property": "a calculation that gave no result", "of": {"calculation": "magnetocrystalline anisotropy", "settings": {"functional": "r2SCAN", "self-consistent": false}}, "method": {"name": "magnetocrystalline anisotropy, for the crystal as relaxed in r²SCAN", "program": "dft"}, "notes": ["The remaining notes are on the crystal's structure and ground state.", "Without a U, r²SCAN can turn an insulating oxide or halide with moments into a metal.", "r²SCAN can give a metal moments that are too large, or that the real one lacks, and can choose the wrong order."], "caution": "The crystal's structure or ground state is in some doubt; see the notes after the results.", "structure": {"cell": {"a": 7.637, "b": 7.628, "c": 7.215, "beta": 119.27}, "sites": [["Ir", "4a", 0, 0, 0], ["V", "4e", 0, 0.3844, 0.25], ["O", "4e", 0, 0.9535, 0.25], ["O", "8f", 0.0161, 0.2506, 0.4469], ["O", "8f", 0.2065, 0.4809, 0.844]], "relaxed_in": "r²SCAN", "starting_structure": "a calculated one from the Alexandria database"}, "ground_state": {"method": "r²SCAN", "program": "dft", "energy_above_hull_meV_per_atom": 64, "magnetic_order": "antiferromagnetic"}, "notes_on_the_results": {"notes": ["The anisotropy is not settled, since the spins' response to spin–orbit coupling could not be solved.", "The remaining notes are on the crystal's structure and ground state.", "Spin–orbit coupling takes the ground state's density of states at the Fermi level from 0.11 to 0.15 per eV per atom.", "The moments vanish in a run with spin–orbit coupling, so the magnetic order that is given may exist only without it."]}, "run_times": {"this_calculation": ["r²SCAN single point with force-theorem magnetic anisotropy, stopped by an error (14 atoms, 243 k-points, spin-polarised): 87 s on 16 vCPUs (AMD EPYC)."]}}